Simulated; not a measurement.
{"formula": "Ga2Ti2O7", "space_group": "P2_1/c", "property": "spin–orbit splittings at the band edges", "method": {"name": "r²SCAN with spin–orbit coupling", "program": "dft", "known_error": "In our tests on 11 semiconductors with no atom heavier than tellurium, r²SCAN's split-off energies were typically 5% under the measured ones (in Carrier and Wei, arXiv:cond-mat/0403409), while its gaps are usually too narrow, and its spin splittings have had only one test against measurement (Sakano et al., arXiv:1205.3005)."}, "notes": ["The bands, and so the gap, were made self-consistent with spin–orbit coupling, with no atom moved.", "The crystal has an inversion, which with time reversal keeps every level twofold, so no band's spins are split.", "Coordinates of k are in the reciprocal axes of the conventional cell.", "The remaining notes are on the crystal's structure and ground state.", "In a wide-gap oxide of Ti, V, Nb, Ta, Mo or W, the gap in r²SCAN is typically 0 to 15% below the measured edge of absorption, by our tests."], "structure": {"cell": {"a": 5.208, "b": 9.813, "c": 5.453, "beta": 98.59}, "sites": [["Ga", "4e", 0.3328, 0.187, 0.6557], ["Ti", "4e", 0.1673, 0.6167, 0.3273], ["O", "2a", 0, 0, 0], ["O", "4e", 0.0962, 0.2239, 0.3457], ["O", "4e", 0.3093, 0.001, 0.647], ["O", "4e", 0.431, 0.7172, 0.5244]], "relaxed_in": "r²SCAN", "starting_structure": "a calculated one from the Alexandria database"}, "values": {"r²SCAN_gap_without_the_coupling_eV": 3.76, "r²SCAN_gap_with_the_coupling_eV": 3.76, "valence_top_at": "Γ", "conduction_bottom_at": "near k = (0.21, 0.02, −0.35)", "valence_spin_splitting_meV": 0, "valence_spin_splitting_coefficient_α_eV_Å": 0, "conduction_spin_splitting_meV": 0, "conduction_spin_splitting_coefficient_α_eV_Å": 0}, "ground_state": {"method": "r²SCAN", "program": "dft", "energy_above_hull_meV_per_atom": 97, "magnetic_order": "none"}, "notes_on_the_results": {"notes": ["Without the coupling, neither edge is a threefold level that lies clear of the other bands, so no split-off energy is given."]}, "run_times": {"this_property": ["r²SCAN+SOC single point with band energies (22 atoms, 40 k-points, with a search for the band edges over many further k-points): 25 s on 16 vCPUs (AMD EPYC)."]}}